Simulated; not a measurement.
{"formula": "ZnSnAs2", "space_group": "I-42d", "property": "the elastic constants, and the bulk, shear and Young's moduli", "method": {"name": "small strains, starting from the crystal as relaxed in revPBE", "program": "our DFT code", "run_in": "revPBE", "as_run": ["Our DFT code strained the relaxed crystal, in revPBE."], "in_general": "The cell is strained slightly along each independent direction, its atoms are relaxed, and the elastic constants are read from the stresses, in the ground state's own method and magnetic order. The moduli are Hill's means for a dense polycrystal at 0 K. They say how a perfect crystal gives at first, and nothing of when it yields or breaks. Our DFT code, VASP or ABINIT gives the forces and stresses, and our own scripts fit the constants to them. Outside our DFT code they also relax the atoms, and they correct VASP's stress for its cutoff."}, "notes": ["Our DFT code strained the relaxed crystal, in revPBE."], "values": {"bulk_modulus_in_GPa": 49, "shear_modulus_in_GPa": 30, "Young's_modulus_in_GPa": 74}, "structure": {"cell": {"a": 5.987, "c": 12.009}, "sites": [["Zn", "4a", 0, 0, 0], ["Sn", "4b", 0, 0, 0.5], ["As", "8d", 0.2276, 0.25, 0.125]], "relaxed_in": "revPBE", "starting_structure": "a measured one from the Crystallography Open Database"}, "notes_on_the_results": {"notes": ["Elastic constants in GPa (atoms relaxed under strains of about 2%, x along a and y in the plane of a and b): C₁₁ = 75.4, C₁₂ = 35.9, C₁₃ = 35.8, C₃₃ = 77.4, C₄₄ = 38.5, C₆₆ = 38.4.", "A polycrystal, by Hill's mean: bulk modulus 49.2 GPa, shear modulus 29.7 GPa, Young's modulus 74.1 GPa, Poisson's ratio 0.25."]}, "run_times": {"this_calculation": ["Our DFT code, revPBE relaxation in a fixed cell for the elastic constants, 4 runs (8 atoms, 12×12×12 k-mesh): from 1.8 min (6 steps) to 5.7 min (5 steps) on 16 vCPUs (Intel Xeon), summing to 12 min."]}}